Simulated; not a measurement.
{"material": "monolayer PbI₂ on Cu(110)", "family": "contacts to monolayer semiconductors", "design": {"channel": "PbI2", "contact": "Cu", "face": "(110)"}, "system": "monolayer PbI₂ on Cu(110)", "channel": "PbI₂", "contact": "Cu", "contact_structure": "fcc", "contact_face": "(110)", "method": "One unstrained sheet on a slab of the contact, relaxed in r²SCAN+rVV10 by our DFT code, with 0.1 eV of Gaussian smearing, from a structure that the learned potential PET-MAD had chosen and relaxed. The Fermi level and the electrostatic potential are from r²SCAN+rVV10 single points in our DFT code. The work of separation is from r²SCAN+rVV10 single points on the whole and its two parts, in our DFT code. The free sheet's HSE06 band edges, from our DFT code, with spin–orbit shifts from HSE06 runs with and without the coupling in our DFT code, are placed by the electrostatic potential at the sheet's innermost atoms. The values are the cells' weighted mean. The sheet can shift the work function even of this contact's underside, so that is taken from a single point on each bare slab, with the contact's atoms left in place, in r²SCAN+rVV10 in our DFT code. The change in the vacuum level is counted from that bare underside too, so it includes any change that the sheet makes by moving the contact's top atoms. The check against measurements used spin–orbit shifts from r²SCAN+rVV10 in VASP, and wasn't repeated with the shifts that are used here.", "check_against_measurements": {"summary": "Against published spectra of 18 monolayers on clean conductors (such as those of Bruix et al.), hole barriers were 0.20 eV off (root mean square, and 0.64 at worst), and the change from one channel to another 0.13 eV off, while three monolayer transistors' electron barriers (Xing et al. and Liu et al.) were 0.16 to 0.63 eV under the calculated ones. The change from one contact to another is much less sure: in those spectra it was 0.23 eV off, no better than predicting no change (0.20), and in devices, mostly of thicker flakes that were calculated as one sheet, it was 0.34 eV off against 0.42, a gain that rests on one laboratory's series, with only 5 of 14 large calculated changes measured at half their size or more. One more measured contact gave no result, as its relaxation didn't settle. A later comparison, with one spectrum each of MoSSe, WSSe, PtTe₂, phosphorene, arsenene and PbI₂ (such as that of Sakano et al.), was worse: their hole barriers were 0.38 eV off (0.73 for phosphorene), and a change of channel 0.41 eV, against 0.73 for predicting none. Beyond those, only the dichalcogenides of Mo and W, PtSe₂, InSe and GaSe were compared. The other properties, the metallic compounds and most of the other contacts weren't.", "properties": {"electron barrier": {"bar": "missed, with an error of 0.23 eV in a change of contact in spectra, against 0.20 for predicting no change, though it met the bar in devices and, over all the spectra, for a change of channel", "least_change_taken_as_resolved": "0.45 eV"}, "hole barrier": {"bar": "missed, with an error of 0.23 eV in a change of contact in spectra, against 0.20 for predicting no change, though it met the bar in devices and, over all the spectra, for a change of channel", "least_change_taken_as_resolved": "0.45 eV"}}, "failed": {"a barrier's change between two contacts, against spectra": "an error in a change of 0.23 eV, against a bar of 0.40 and 0.20 for predicting no change, though it beat that against devices"}}, "limits": "This is an ideal, clean and static contact to an undoped sheet, unlike a metal that is evaporated straight onto one. The free sheet's edges are moved rigidly, which leaves out the contact's screening of the gap and the mixing of their states. Barriers read from transistors can be far lower. Only pure Fe, Co and Ni have spin, and no charge density wave is looked for, though a contact's free top layer can relax into one. A thin slab's work function and the change in its vacuum level swing with its thickness, and the sheet can settle differently on each slab. Here the two slabs' changes are 0.10 eV apart (2.2% of the work function).", "caution": "Some of these results are doubtful; see the notes after them.", "definitions": "The electron barrier is the sheet's conduction edge less the Fermi level, and the hole barrier the Fermi level less its valence edge. The spacing is between the two facing planes of atoms. The work of separation parts the two without letting either relax.", "free_sheet": {"structure": "1T", "lattice_A": [4.556, 4.556], "ionisation_energy_eV": 6.732, "electron_affinity_eV": 4.278}, "values": {"electron_barrier_eV": null, "hole_barrier_eV": null, "work_function_of_slab_underside_eV": 4.436, "vacuum_level_change_on_adding_sheet_eV": -0.563, "rigid_work_of_separation_J_per_m2": 0.509, "spacing_between_outer_planes_A": 2.527}, "cells": [{"contact_thickness": "7 planes", "contact_strains": [0.0446, -0.0405], "area_A2": 107.84, "weight": 0.5, "values": {"electron_barrier_eV": null, "hole_barrier_eV": null, "work_function_of_slab_underside_eV": 4.383, "vacuum_level_change_on_adding_sheet_eV": -0.514, "rigid_work_of_separation_J_per_m2": 0.52, "spacing_between_outer_planes_A": 2.533}, "largest_force_eV_per_A": 0.034, "structure_from_learned_potential": {"cell_A": [[0.0, 7.891, 0.0], [-13.667, 0.0, 0.0], [0.0, 0.0, 27.926]], "symbols": ["I", "Pb", "I", "I", "Pb", "I", "I", "Pb", "I", "I", "Pb", "I", "I", "Pb", "I", "I", "Pb", "I", "Cu", "Cu", "Cu", "Cu", "Cu", "Cu", "Cu", "Cu", "Cu", "Cu", "Cu", "Cu", "Cu", "Cu", "Cu", "Cu", "Cu", "Cu", "Cu", "Cu", "Cu", "Cu", "Cu", "Cu", "Cu", "Cu", "Cu", "Cu", "Cu", "Cu", "Cu", "Cu", "Cu", "Cu", "Cu", "Cu", "Cu", "Cu", "Cu", "Cu", "Cu", "Cu", "Cu", "Cu", "Cu", "Cu", "Cu", "Cu", "Cu", "Cu", "Cu", "Cu", "Cu", "Cu", "Cu", "Cu", "Cu", "Cu", "Cu", "Cu", "Cu", "Cu", "Cu", "Cu", "Cu", "Cu", "Cu", "Cu", "Cu", "Cu", "Cu", "Cu", "Cu", "Cu", "Cu", "Cu", "Cu", "Cu", "Cu", "Cu", "Cu", "Cu", "Cu", "Cu"], "positions_A": [[-9.091, 0.029, 20.926], [-9.126, 2.649, 19.008], [-6.866, 1.347, 16.989], [-11.518, 3.908, 20.739], [-11.354, 6.634, 19.013], [-9.14, 5.246, 17.048], [-4.634, 0.027, 20.916], [-4.621, 2.652, 18.997], [-2.551, 1.291, 16.922], [-6.862, 4.034, 20.914], [-6.872, 6.599, 19.007], [-4.613, 5.243, 17.028], [-0.045, 0.083, 20.779], [-0.035, 2.593, 18.735], [2.495, 1.284, 16.919], [-2.208, 3.909, 20.727], [-2.4, 6.625, 18.996], [-0.026, 5.428, 17.115], [-10.249, 5.261, 14.532], [-6.833, 5.258, 14.502], [-3.422, 5.258, 14.531], [0.001, 5.257, 14.494], [-10.258, 2.628, 14.506], [-6.837, 2.644, 14.515], [-3.412, 2.627, 14.504], [-0.0, 2.624, 14.465], [-10.255, 0.0, 14.505], [-6.835, -0.015, 14.51], [-3.415, -0.0, 14.505], [0.0, 0.011, 14.474], [-11.949, 6.57, 13.306], [-8.544, 6.582, 13.305], [-5.124, 6.583, 13.304], [-1.72, 6.57, 13.308], [-11.948, 3.953, 13.31], [-8.546, 3.938, 13.306], [-5.124, 3.935, 13.304], [-1.72, 3.952, 13.31], [-11.961, 1.315, 13.277], [-8.545, 1.315, 13.299], [-5.126, 1.315, 13.299], [-1.707, 1.314, 13.278], [0.0, 0.0, 12.019], [-10.25, 0.0, 12.019], [-6.834, 0.0, 12.019], [-3.417, 0.0, 12.019], [0.0, 5.26, 12.019], [-10.25, 5.26, 12.019], [-6.834, 5.26, 12.019], [-3.417, 5.26, 12.019], [0.0, 2.63, 12.019], [-10.25, 2.63, 12.019], [-6.834, 2.63, 12.019], [-3.417, 2.63, 12.019], [-1.708, 1.315, 10.736], [-11.959, 1.315, 10.736], [-8.542, 1.315, 10.736], [-5.125, 1.315, 10.736], [-1.708, 6.576, 10.736], [-11.959, 6.576, 10.736], [-8.542, 6.576, 10.736], [-5.125, 6.576, 10.736], [-1.708, 3.945, 10.736], [-11.959, 3.945, 10.736], [-8.542, 3.945, 10.736], [-5.125, 3.945, 10.736], [-3.417, 2.63, 9.481], [0.0, 2.63, 9.481], [-10.25, 2.63, 9.481], [-6.834, 2.63, 9.481], [-3.417, 0.0, 9.481], [0.0, 0.0, 9.481], [-10.25, 0.0, 9.481], [-6.834, 0.0, 9.481], [-3.417, 5.26, 9.481], [0.0, 5.26, 9.481], [-10.25, 5.26, 9.481], [-6.834, 5.26, 9.481], [-5.125, 3.945, 8.163], [-1.708, 3.945, 8.163], [-11.959, 3.945, 8.163], [-8.542, 3.945, 8.163], [-5.125, 1.315, 8.163], [-1.708, 1.315, 8.163], [-11.959, 1.315, 8.163], [-8.542, 1.315, 8.163], [-5.125, 6.576, 8.163], [-1.708, 6.576, 8.163], [-11.959, 6.576, 8.163], [-8.542, 6.576, 8.163], [-6.834, 5.26, 7.0], [-3.417, 5.26, 7.0], [0.0, 5.26, 7.0], [-10.25, 5.26, 7.0], [-6.834, 2.63, 7.0], [-3.417, 2.63, 7.0], [0.0, 2.63, 7.0], [-10.25, 2.63, 7.0], [-6.834, 0.0, 7.0], [-3.417, 0.0, 7.0], [0.0, 0.0, 7.0], [-10.25, 0.0, 7.0]]}, "structure_after_dft": {"cell_A": [[0.0, 7.891, 0.0], [-13.667, 0.0, 0.0], [0.0, 0.0, 27.926]], "symbols": ["I", "Pb", "I", "I", "Pb", "I", "I", "Pb", "I", "I", "Pb", "I", "I", "Pb", "I", "I", "Pb", "I", "Cu", "Cu", "Cu", "Cu", "Cu", "Cu", "Cu", "Cu", "Cu", "Cu", "Cu", "Cu", "Cu", "Cu", "Cu", "Cu", "Cu", "Cu", "Cu", "Cu", "Cu", "Cu", "Cu", "Cu", "Cu", "Cu", "Cu", "Cu", "Cu", "Cu", "Cu", "Cu", "Cu", "Cu", "Cu", "Cu", "Cu", "Cu", "Cu", "Cu", "Cu", "Cu", "Cu", "Cu", "Cu", "Cu", "Cu", "Cu", "Cu", "Cu", "Cu", "Cu", "Cu", "Cu", "Cu", "Cu", "Cu", "Cu", "Cu", "Cu", "Cu", "Cu", "Cu", "Cu", "Cu", "Cu", "Cu", "Cu", "Cu", "Cu", "Cu", "Cu", "Cu", "Cu", "Cu", "Cu", "Cu", "Cu", "Cu", "Cu", "Cu", "Cu", "Cu", "Cu"], "positions_A": [[-9.077, 0.008, 20.936], [-9.122, 2.645, 19.028], [-6.862, 1.364, 17.0], [-11.511, 3.908, 20.802], [-11.378, 6.644, 19.054], [-9.227, 5.252, 17.072], [-4.657, 0.01, 20.93], [-4.613, 2.653, 19.024], [-2.502, 1.312, 16.948], [-6.866, 4.038, 20.936], [-6.869, 6.59, 18.989], [-4.517, 5.252, 17.057], [-0.042, 0.095, 20.881], [-0.03, 2.582, 18.841], [2.444, 1.302, 16.948], [-2.218, 3.915, 20.798], [-2.367, 6.642, 19.047], [-0.033, 5.365, 17.154], [-10.251, 5.26, 14.52], [-6.833, 5.259, 14.478], [-3.418, 5.26, 14.519], [0.001, 5.263, 14.509], [-10.257, 2.629, 14.496], [-6.833, 2.643, 14.505], [-3.412, 2.63, 14.496], [0.0, 2.624, 14.463], [-10.254, 0.005, 14.502], [-6.833, -0.009, 14.507], [-3.415, 0.004, 14.502], [0.0, 0.007, 14.463], [-11.95, 6.571, 13.305], [-8.544, 6.588, 13.305], [-5.123, 6.588, 13.304], [-1.718, 6.571, 13.305], [-11.953, 3.953, 13.308], [-8.544, 3.934, 13.302], [-5.123, 3.934, 13.301], [-1.714, 3.953, 13.308], [-11.961, 1.314, 13.279], [-8.545, 1.315, 13.3], [-5.123, 1.315, 13.3], [-1.707, 1.314, 13.28], [0.0, 0.0, 12.011], [-10.25, 0.0, 12.011], [-6.834, 0.0, 12.011], [-3.417, 0.0, 12.011], [0.0, 5.26, 12.011], [-10.25, 5.26, 12.011], [-6.834, 5.26, 12.011], [-3.417, 5.26, 12.011], [0.0, 2.63, 12.011], [-10.25, 2.63, 12.011], [-6.834, 2.63, 12.011], [-3.417, 2.63, 12.011], [-1.708, 1.315, 10.729], [-11.959, 1.315, 10.729], [-8.542, 1.315, 10.729], [-5.125, 1.315, 10.729], [-1.708, 6.576, 10.729], [-11.959, 6.576, 10.729], [-8.542, 6.576, 10.729], [-5.125, 6.576, 10.729], [-1.708, 3.945, 10.729], [-11.959, 3.945, 10.729], [-8.542, 3.945, 10.729], [-5.125, 3.945, 10.729], [-3.417, 2.63, 9.47], [0.0, 2.63, 9.47], [-10.25, 2.63, 9.47], [-6.834, 2.63, 9.47], [-3.417, 0.0, 9.47], [0.0, 0.0, 9.47], [-10.25, 0.0, 9.47], [-6.834, 0.0, 9.47], [-3.417, 5.26, 9.47], [0.0, 5.26, 9.47], [-10.25, 5.26, 9.47], [-6.834, 5.26, 9.47], [-5.125, 3.945, 8.153], [-1.708, 3.945, 8.153], [-11.959, 3.945, 8.153], [-8.542, 3.945, 8.153], [-5.125, 1.315, 8.153], [-1.708, 1.315, 8.153], [-11.959, 1.315, 8.153], [-8.542, 1.315, 8.153], [-5.125, 6.576, 8.153], [-1.708, 6.576, 8.153], [-11.959, 6.576, 8.153], [-8.542, 6.576, 8.153], [-6.834, 5.26, 6.991], [-3.417, 5.26, 6.991], [0.0, 5.26, 6.991], [-10.25, 5.26, 6.991], [-6.834, 2.63, 6.991], [-3.417, 2.63, 6.991], [0.0, 2.63, 6.991], [-10.25, 2.63, 6.991], [-6.834, 0.0, 6.991], [-3.417, 0.0, 6.991], [0.0, 0.0, 6.991], [-10.25, 0.0, 6.991]]}}, {"contact_thickness": "8 planes", "contact_strains": [0.0446, -0.0405], "area_A2": 107.84, "weight": 0.5, "values": {"electron_barrier_eV": null, "hole_barrier_eV": null, "work_function_of_slab_underside_eV": 4.489, "vacuum_level_change_on_adding_sheet_eV": -0.613, "rigid_work_of_separation_J_per_m2": 0.499, "spacing_between_outer_planes_A": 2.52}, "largest_force_eV_per_A": 0.033, "structure_from_learned_potential": {"cell_A": [[0.0, 7.891, 0.0], [-13.667, 0.0, 0.0], [0.0, 0.0, 29.208]], "symbols": ["I", "Pb", "I", "I", "Pb", "I", "I", "Pb", "I", "I", "Pb", "I", "I", "Pb", "I", "I", "Pb", "I", "Cu", "Cu", "Cu", "Cu", "Cu", "Cu", "Cu", "Cu", "Cu", "Cu", "Cu", "Cu", "Cu", "Cu", "Cu", "Cu", "Cu", "Cu", "Cu", "Cu", "Cu", "Cu", "Cu", "Cu", "Cu", "Cu", "Cu", "Cu", "Cu", "Cu", "Cu", "Cu", "Cu", "Cu", "Cu", "Cu", "Cu", "Cu", "Cu", "Cu", "Cu", "Cu", "Cu", "Cu", "Cu", "Cu", "Cu", "Cu", "Cu", "Cu", "Cu", "Cu", "Cu", "Cu", "Cu", "Cu", "Cu", "Cu", "Cu", "Cu", "Cu", "Cu", "Cu", "Cu", "Cu", "Cu", "Cu", "Cu", "Cu", "Cu", "Cu", "Cu", "Cu", "Cu", "Cu", "Cu", "Cu", "Cu", "Cu", "Cu", "Cu", "Cu", "Cu", "Cu", "Cu", "Cu", "Cu", "Cu", "Cu", "Cu", "Cu", "Cu", "Cu", "Cu", "Cu", "Cu"], "positions_A": [[-9.093, 0.028, 22.208], [-9.13, 2.649, 20.292], [-6.87, 1.347, 18.276], [-11.522, 3.91, 22.026], [-11.357, 6.633, 20.299], [-9.144, 5.247, 18.334], [-4.639, 0.025, 22.206], [-4.623, 2.646, 20.282], [-2.552, 1.288, 18.209], [-6.866, 4.03, 22.198], [-6.874, 6.598, 20.289], [-4.616, 5.239, 18.316], [-0.049, 0.083, 22.064], [-0.039, 2.593, 20.021], [2.487, 1.282, 18.205], [-2.213, 3.906, 22.015], [-2.405, 6.623, 20.286], [-0.032, 5.429, 18.403], [-10.252, 5.261, 15.814], [-6.831, 5.26, 15.786], [-3.422, 5.26, 15.815], [0.004, 5.255, 15.778], [-10.258, 2.628, 15.79], [-6.836, 2.646, 15.799], [-3.414, 2.628, 15.789], [0.001, 2.624, 15.748], [-10.254, 0.001, 15.79], [-6.835, -0.013, 15.794], [-3.416, 0.0, 15.789], [0.0, 0.01, 15.756], [-11.949, 6.57, 14.585], [-8.544, 6.583, 14.586], [-5.124, 6.585, 14.584], [-1.72, 6.569, 14.588], [-11.948, 3.952, 14.588], [-8.546, 3.939, 14.587], [-5.124, 3.936, 14.584], [-1.72, 3.952, 14.591], [-11.961, 1.314, 14.556], [-8.545, 1.317, 14.579], [-5.126, 1.316, 14.579], [-1.708, 1.315, 14.558], [0.0, 0.0, 13.298], [-10.25, 0.0, 13.298], [-6.834, 0.0, 13.298], [-3.417, 0.0, 13.298], [0.0, 5.26, 13.298], [-10.25, 5.26, 13.298], [-6.834, 5.26, 13.298], [-3.417, 5.26, 13.298], [0.0, 2.63, 13.298], [-10.25, 2.63, 13.298], [-6.834, 2.63, 13.298], [-3.417, 2.63, 13.298], [-1.708, 1.315, 12.016], [-11.959, 1.315, 12.016], [-8.542, 1.315, 12.016], [-5.125, 1.315, 12.016], [-1.708, 6.576, 12.016], [-11.959, 6.576, 12.016], [-8.542, 6.576, 12.016], [-5.125, 6.576, 12.016], [-1.708, 3.945, 12.016], [-11.959, 3.945, 12.016], [-8.542, 3.945, 12.016], [-5.125, 3.945, 12.016], [-3.417, 2.63, 10.751], [0.0, 2.63, 10.751], [-10.25, 2.63, 10.751], [-6.834, 2.63, 10.751], [-3.417, 0.0, 10.751], [0.0, 0.0, 10.751], [-10.25, 0.0, 10.751], [-6.834, 0.0, 10.751], [-3.417, 5.26, 10.751], [0.0, 5.26, 10.751], [-10.25, 5.26, 10.751], [-6.834, 5.26, 10.751], [-5.125, 3.945, 9.48], [-1.708, 3.945, 9.48], [-11.959, 3.945, 9.48], [-8.542, 3.945, 9.48], [-5.125, 1.315, 9.48], [-1.708, 1.315, 9.48], [-11.959, 1.315, 9.48], [-8.542, 1.315, 9.48], [-5.125, 6.576, 9.48], [-1.708, 6.576, 9.48], [-11.959, 6.576, 9.48], [-8.542, 6.576, 9.48], [-6.834, 5.26, 8.17], [-3.417, 5.26, 8.17], [0.0, 5.26, 8.17], [-10.25, 5.26, 8.17], [-6.834, 2.63, 8.17], [-3.417, 2.63, 8.17], [0.0, 2.63, 8.17], [-10.25, 2.63, 8.17], [-6.834, 0.0, 8.17], [-3.417, 0.0, 8.17], [0.0, 0.0, 8.17], [-10.25, 0.0, 8.17], [-8.542, 6.576, 7.0], [-5.125, 6.576, 7.0], [-1.708, 6.576, 7.0], [-11.959, 6.576, 7.0], [-8.542, 3.945, 7.0], [-5.125, 3.945, 7.0], [-1.708, 3.945, 7.0], [-11.959, 3.945, 7.0], [-8.542, 1.315, 7.0], [-5.125, 1.315, 7.0], [-1.708, 1.315, 7.0], [-11.959, 1.315, 7.0]]}, "structure_after_dft": {"cell_A": [[0.0, 7.891, 0.0], [-13.667, 0.0, 0.0], [0.0, 0.0, 29.208]], "symbols": ["I", "Pb", "I", "I", "Pb", "I", "I", "Pb", "I", "I", "Pb", "I", "I", "Pb", "I", "I", "Pb", "I", "Cu", "Cu", "Cu", "Cu", "Cu", "Cu", "Cu", "Cu", "Cu", "Cu", "Cu", "Cu", "Cu", "Cu", "Cu", "Cu", "Cu", "Cu", "Cu", "Cu", "Cu", "Cu", "Cu", "Cu", "Cu", "Cu", "Cu", "Cu", "Cu", "Cu", "Cu", "Cu", "Cu", "Cu", "Cu", "Cu", "Cu", "Cu", "Cu", "Cu", "Cu", "Cu", "Cu", "Cu", "Cu", "Cu", "Cu", "Cu", "Cu", "Cu", "Cu", "Cu", "Cu", "Cu", "Cu", "Cu", "Cu", "Cu", "Cu", "Cu", "Cu", "Cu", "Cu", "Cu", "Cu", "Cu", "Cu", "Cu", "Cu", "Cu", "Cu", "Cu", "Cu", "Cu", "Cu", "Cu", "Cu", "Cu", "Cu", "Cu", "Cu", "Cu", "Cu", "Cu", "Cu", "Cu", "Cu", "Cu", "Cu", "Cu", "Cu", "Cu", "Cu", "Cu", "Cu", "Cu"], "positions_A": [[-9.073, 0.01, 22.204], [-9.123, 2.644, 20.304], [-6.865, 1.368, 18.264], [-11.528, 3.897, 22.047], [-11.38, 6.64, 20.336], [-9.235, 5.246, 18.34], [-4.666, 0.011, 22.197], [-4.619, 2.652, 20.298], [-2.536, 1.296, 18.212], [-6.869, 4.051, 22.204], [-6.872, 6.587, 20.254], [-4.52, 5.246, 18.324], [-0.047, 0.112, 22.134], [-0.033, 2.573, 20.054], [2.47, 1.288, 18.212], [-2.208, 3.904, 22.043], [-2.371, 6.636, 20.326], [-0.034, 5.392, 18.416], [-10.256, 5.259, 15.796], [-6.834, 5.26, 15.762], [-3.412, 5.259, 15.795], [0.0, 5.26, 15.781], [-10.254, 2.626, 15.772], [-6.834, 2.645, 15.781], [-3.414, 2.628, 15.772], [-0.001, 2.618, 15.75], [-10.253, 0.007, 15.777], [-6.834, -0.012, 15.783], [-3.417, 0.005, 15.777], [-0.001, 0.014, 15.747], [-11.953, 6.573, 14.588], [-8.546, 6.583, 14.588], [-5.122, 6.583, 14.587], [-1.715, 6.574, 14.587], [-11.955, 3.949, 14.59], [-8.545, 3.939, 14.586], [-5.123, 3.938, 14.586], [-1.712, 3.948, 14.589], [-11.961, 1.315, 14.564], [-8.542, 1.315, 14.578], [-5.127, 1.315, 14.578], [-1.707, 1.315, 14.564], [0.0, 0.0, 13.292], [-10.25, 0.0, 13.292], [-6.834, 0.0, 13.292], [-3.417, 0.0, 13.292], [0.0, 5.26, 13.292], [-10.25, 5.26, 13.292], [-6.834, 5.26, 13.292], [-3.417, 5.26, 13.292], [0.0, 2.63, 13.292], [-10.25, 2.63, 13.292], [-6.834, 2.63, 13.292], [-3.417, 2.63, 13.292], [-1.708, 1.315, 12.019], [-11.959, 1.315, 12.019], [-8.542, 1.315, 12.019], [-5.125, 1.315, 12.019], [-1.708, 6.576, 12.019], [-11.959, 6.576, 12.019], [-8.542, 6.576, 12.019], [-5.125, 6.576, 12.019], [-1.708, 3.945, 12.019], [-11.959, 3.945, 12.019], [-8.542, 3.945, 12.019], [-5.125, 3.945, 12.019], [-3.417, 2.63, 10.742], [0.0, 2.63, 10.742], [-10.25, 2.63, 10.742], [-6.834, 2.63, 10.742], [-3.417, 0.0, 10.742], [0.0, 0.0, 10.742], [-10.25, 0.0, 10.742], [-6.834, 0.0, 10.742], [-3.417, 5.26, 10.742], [0.0, 5.26, 10.742], [-10.25, 5.26, 10.742], [-6.834, 5.26, 10.742], [-5.125, 3.945, 9.478], [-1.708, 3.945, 9.478], [-11.959, 3.945, 9.478], [-8.542, 3.945, 9.478], [-5.125, 1.315, 9.478], [-1.708, 1.315, 9.478], [-11.959, 1.315, 9.478], [-8.542, 1.315, 9.478], [-5.125, 6.576, 9.478], [-1.708, 6.576, 9.478], [-11.959, 6.576, 9.478], [-8.542, 6.576, 9.478], [-6.834, 5.26, 8.167], [-3.417, 5.26, 8.167], [0.0, 5.26, 8.167], [-10.25, 5.26, 8.167], [-6.834, 2.63, 8.167], [-3.417, 2.63, 8.167], [0.0, 2.63, 8.167], [-10.25, 2.63, 8.167], [-6.834, 0.0, 8.167], [-3.417, 0.0, 8.167], [0.0, 0.0, 8.167], [-10.25, 0.0, 8.167], [-8.542, 6.576, 7.006], [-5.125, 6.576, 7.006], [-1.708, 6.576, 7.006], [-11.959, 6.576, 7.006], [-8.542, 3.945, 7.006], [-5.125, 3.945, 7.006], [-1.708, 3.945, 7.006], [-11.959, 3.945, 7.006], [-8.542, 1.315, 7.006], [-5.125, 1.315, 7.006], [-1.708, 1.315, 7.006], [-11.959, 1.315, 7.006]]}}], "notes_on_the_results": {"why_null": "Values of electron_barrier_eV and hole_barrier_eV that aren't known to be sound are left out.", "notes": ["some of the sheet's atoms lie about a bond's length from the contact's, so mixed states may lie in its gap"]}, "run_times": ["starting structure from the learned potential PET-MAD, 2 runs (102 to 114 atoms): 75 to 83 s each on 16 vCPUs (AMD EPYC).", "r²SCAN+rVV10 relaxation in our DFT code, 2 runs (102 to 114 atoms): 320 to 347 s each on 60 vCPUs (AMD EPYC).", "r²SCAN+rVV10 single point in our DFT code, 2 runs (102 to 114 atoms): 185 to 443 s each on 60 vCPUs (AMD EPYC).", "r²SCAN+rVV10 single points on the whole and its two parts in our DFT code, 2 runs (102 to 114 atoms): 229 to 376 s each on 60 vCPUs (AMD EPYC).", "single point in r²SCAN+rVV10, in our DFT code, 2 runs (84 to 96 atoms): 96 to 115 s each on 16 vCPUs (AMD EPYC).", "HSE06 run on the free sheet of PbI₂ for its spin–orbit shifts, without the coupling, started from r²SCAN, in our DFT code (3 atoms): 760 s on 16 vCPUs (Intel Xeon).", "HSE06 run on the free sheet of PbI₂ for its spin–orbit shifts, with the coupling, started from r²SCAN, in our DFT code (3 atoms): 3,174 s on 16 vCPUs (Intel Xeon)."]}